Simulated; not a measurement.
{"formula": "MgNiIrSn", "space_group": "I-4m2", "property": "relaxed structure and formation energy", "method": {"name": "r²SCAN", "program": "our DFT code", "known_error": "On alloys and other crystals with few anions or none in our tests, it missed measured formation enthalpies by 0.05 eV per atom and volumes by 1.5% on average. Its competing phases and elements may have used any of our builds. Put on one zero, their energies agreed within 0.13 meV per atom in nine of ten, but about one magnetic run in fifty ended in another state."}, "notes": ["A learned potential took the relaxation's first steps, and DFT finished it. No distortion of lower symmetry was looked for, except any that an order of spins or orbitals brings, so the crystal may be unstable against one.", "The values with spin–orbit coupling rest on a further run, with no atom moved. All the others leave it out. In our tests on six compounds, our DFT code and VASP differed by 0.01 eV per atom on average in the coupling's effect on the formation energy.", "The hull is built from a list of measured and predicted phases of these elements, in the same method. Most of those were relaxed by a learned potential and then loosely by DFT, which in a few left the potential's cell as it was.", "In our tests the cohesive energies of 22 transition metals missed by 0.4 eV per atom on average, and a compound carries its elements' errors in proportion.", "The states at the Fermi level are averaged over about 0.1 eV.", "Our list of phases has no other structure of this formula, so none was compared.", "r²SCAN puts grey tin, the reference for Sn, about 0.1 eV per atom too far below white tin, the metal (against the real difference in Mehl et al., arXiv:2010.07168). So a metal's formation energy can be about 0.1 eV too high for each Sn atom, as our fit to measured intermetallics also finds, with a wide scatter. That changes its energy above the hull only where elemental Sn is a competing phase."], "values": {"formation_energy_eV_per_atom": -0.294, "energy_above_hull_meV_per_atom": 51, "cohesive_energy_eV_per_atom": 4.48, "band_gap_eV": 0.0, "states_at_fermi_level_per_eV_per_atom": 0.34, "unenhanced_sommerfeld_coefficient_mJ_per_K2_per_mol_of_atoms": 0.8, "density_g_per_cm3": 10.78, "volume_Å3_per_atom": 15.16, "magnetic_order": "none", "formation_energy_with_spin_orbit_eV_per_atom": -0.28, "band_gap_with_spin_orbit_eV": 0.0, "states_at_fermi_level_with_spin_orbit_per_eV_per_atom": 0.35, "dimensions_of_bonding": 3, "is_polar": false, "nearest_neighbours_Å": {"Mg–Ir": 2.72, "Mg–Ni": 2.72, "Ni–Sn": 2.72}, "neighbours": {"Mg": "4 Ni at 2.72 Å, 4 Ir at 2.72 Å and 4 Sn at 2.93 Å [cuboctahedron]", "Ni": "4 Mg at 2.72 Å, 4 Sn at 2.72 Å and 4 Ir at 2.93 Å [cuboctahedron]", "Ir": "4 Mg at 2.72 Å, 4 Sn at 2.72 Å and 4 Ni at 2.93 Å [cuboctahedron]", "Sn": "4 Ni at 2.72 Å, 4 Ir at 2.72 Å and 4 Mg at 2.93 Å [cuboctahedron]"}, "lowest_mixture_of_other_formulas": [{"formula": "Mg2Ir3Sn", "space_group": "P-3m1", "share_of_atoms": 0.375, "formation_energy_eV_per_atom": -0.427, "structure_is_by_analogy": true}, {"formula": "Ni3Sn2", "space_group": "Pnma", "share_of_atoms": 0.347, "formation_energy_eV_per_atom": -0.215, "structure_is_from": "the Materials Project"}, {"formula": "Mg2IrSn", "space_group": "P6_3/mmc", "share_of_atoms": 0.194, "formation_energy_eV_per_atom": -0.452, "structure_is_from": "OQMD"}, {"formula": "Mg2Ni3Ir", "space_group": "P6_3/mmc", "share_of_atoms": 0.083, "formation_energy_eV_per_atom": -0.262, "structure_is_by_analogy": true}], "energy_above_that_mixture_meV_per_atom": 51}, "structure": {"cell": {"a": 4.143, "c": 7.066}, "sites": [["Mg", "2a", 0, 0, 0], ["Ni", "2c", 0, 0.5, 0.25], ["Ir", "2d", 0, 0.5, 0.75], ["Sn", "2b", 0, 0, 0.5]], "relaxed_in": "r²SCAN", "before_relaxation": {"source": "a calculated one from the Alexandria database", "space_group": "I-4m2", "cell": {"a": 4.189, "c": 7.119}, "sites": [["Mg", "2a", 0, 0, 0], ["Ni", "2c", 0, 0.5, 0.25], ["Ir", "2d", 0, 0.5, 0.75], ["Sn", "2b", 0, 0, 0.5]]}}, "notes_on_the_results": {"notes": ["The formation energy is relative to hcp Mg, ferromagnetic fcc Ni, fcc Ir and grey Sn.", "No lower state came from starting with parallel or opposed spins."]}, "run_times": {"relaxation_and_ground_state": ["The learned potential PET-OMat, first guess at the structure, which DFT may not use (4 atoms): 9 s on 4 vCPUs (AMD EPYC).", "Our DFT code, r²SCAN single point, 8 runs: from 7 s (4 atoms, 600 k-points, light settings) to 51 s (8 atoms, 300 k-points, spin-polarised, light settings) on 4 vCPUs, summing to 2.5 min.", "Our DFT code, r²SCAN relaxation (4 atoms, 600 k-points, 5 steps): 13 s on 4 vCPUs (Intel Xeon).", "Our DFT code, r²SCAN relaxation (4 atoms, 3,456 k-points, 5 steps): 15 s on 16 vCPUs (AMD EPYC).", "Our DFT code, r²SCAN single point with band energies (4 atoms, 800 k-points, bands at 301 k-points): 21 s on 4 vCPUs (AMD EPYC).", "Our DFT code, r²SCAN single point with density of states (4 atoms, 14×14×14 k-mesh): 28 s on 4 vCPUs (AMD EPYC).", "Our DFT code, r²SCAN+SOC single point with density of states (4 atoms, 14×14×14 k-mesh): 28 s on 16 vCPUs (AMD EPYC).", "Together these used 26 vCPU-minutes."]}}